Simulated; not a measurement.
{"formula": "Pd5GaSi", "space_group": "P4/mmm", "property": "Bader charges", "method": {"name": "r²SCAN, with Bader's analysis of the density", "program": "our DFT code", "known_error": "In our tests on over 100 crystals, our DFT code's and VASP's mean charges of an element differed by 0.01 e in the median, and by about 0.3 e at most, in perchlorates, where our DFT code's match a calculation with all the electrons."}, "notes": ["Sites are numbered by element in the order of the structure's list, and are given only where an element's atoms differ by 0.05 e or more.", "A Bader charge is not an oxidation state: in a salt it's usually smaller, and in an alloy it also counts how the atoms share the space.", "Our own script averages the atoms' charges, and gives any maximum of the density on a bond between two like atoms of a non-metal or metalloid to those atoms.", "Electrons between the atoms, as in an electride, count as an atom's unless the density has a maximum there."], "structure": {"cell": {"a": 3.936, "c": 6.736}, "sites": [["Pd", "1a", 0, 0, 0], ["Pd", "4i", 0, 0.5, 0.2878], ["Ga", "1c", 0.5, 0.5, 0], ["Si", "1b", 0, 0, 0.5]], "relaxed_in": "r²SCAN", "starting_structure": "a calculated one from the Alexandria database"}, "values": {"mean_charges_e": {"Pd": -0.33, "Ga": 0.68, "Si": 0.99}, "charges_of_unlike_sites_e": {"Pd1": -0.27, "Pd2": -0.35}, "mean_basin_volumes_Å3": {"Pd": 16.4, "Ga": 12.3, "Si": 9.8}}, "ground_state": {"method": "r²SCAN", "program": "our DFT code", "energy_above_hull_meV_per_atom": 35, "magnetic_order": "none"}, "run_times": {"this_property": ["Our DFT code, r²SCAN single point with Bader charges (7 atoms, 810 k-points): 16 s on 4 vCPUs (AMD EPYC)."]}}